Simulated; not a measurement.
{"material": "amorphous Sc₀.₈Pr₀.₂O₁.₅ on GaN", "family": "amorphous insulators on GaN and silicon carbide", "design": {"channel": "GaN", "host": "Sc", "guest": "Pr", "share": 0.2, "nitrogen": 0}, "what": "one cell of amorphous Sc₀.₈Pr₀.₂O₁.₅", "formula": "Pr8Sc32O60", "method": "Quenched from the melt with the learned potential PET-MAD, which also gave the vibrations, and relaxed with its cell in r²SCAN (our DFT code). The gap with vibrations is from one snapshot, so its difference from the gap at rest is noisy. A gap is at Γ. It passes over one filled level for every 20 anions, and up to as many empty ones that are spread over fewer than ten atoms. Our DFT code is version 0.2.0, and VASP is version 6.6.1, in our patched build r10. PET-MAD gives forces in two ways, as the gradient of its energy and by a quicker direct prediction, which needn't agree with it. This cell was quenched with the gradient, and the glasses in the method's own check against measurements with the direct forces. The optical permittivity is from r²SCAN in VASP.", "check_against_measurements": {"summary": "Barriers for holes were compared with 18 photoemission values from three groups, mostly of simple oxides on GaN. A change of insulator within one group's values was 0.63 eV off, against 1.03 eV for predicting no change, but among the metal oxides alone it was hardly better than predicting no change. Barriers for electrons failed the same check (1.6 eV off, no better than no change), and oxynitrides, the interface's own dipole and the other properties are unchecked.", "properties": {"barrier for holes": {"bar": "missed, with an error in a change of 0.63 eV, where 0.5 was allowed and predicting no change gives 1.03", "least_change_taken_as_resolved": "0.65 eV"}}, "failed": {"barrier for electrons": "an error in a change of 1.63 eV, against a bar of 0.50 and 1.60 for predicting no change"}}, "known_limit": "Against 12 measured cases on GaN and SiC, ten of this method's conduction edges were within about 0.8 eV, as often high as low. MgO's was about 3 eV too low, and that of an oxide of Al and Ti 1.5 eV too high. So a change in the barrier for electrons between insulators was no better than predicting none. Where our DFT code holds a lanthanide's 4f shell in the core, it uses pslibrary's PAW files with an added f projector. That projector was set by agreement with VASP, so a repeat in VASP isn't wholly independent.", "caveats": ["The learned potential treated Pr as La. DFT has Pr with its 4f shell in the core, so the edges leave out any 4f levels.", "By our own rule, a cell is partly crystallised if its cations' strongest Bragg peak is over half a perfect crystal's. Glassy ones have 0.15 to 0.4 of it, and some lie between.", "The hybrid's gaps of these glasses can miss those of real films by about 2 eV either way. Silica's is 9.9 eV against a measured 8.9 (Afanas'ev and Stesmans, 2000), and MgO's barriers on GaN are 2.3 eV for holes and 0.1 for electrons, against a measured 1.2 and 2.8 (Supardan and colleagues, 2019)."], "quench_ps": 14.1, "partly_crystallised": false, "density_g_cm3": 4.353, "optical_permittivity_zz": 4.071, "gap_ev": {"r2scan": 4.358, "hse06": 5.523, "dielectric_dependent_pbe0": 6.242, "dielectric_dependent_pbe0_with_vibrations": 6.116}, "cations": {"Pr": {"anions_around": 7.5, "median_bond_angstrom": 2.49}, "Sc": {"anions_around": 5.625, "median_bond_angstrom": 2.092}}, "largest_force_left_ev_angstrom": 0.043, "structure_from_learned_potential": {"lattice_angstrom": [[11.143, 0.0, 0.0], [0.0, 11.143, 0.0], [0.0, 0.0, 11.143]], "sites_fractional": [["Pr", 0.9066, 0.8378, 0.2323], ["Sc", 0.4012, 0.5559, 0.223], ["Pr", 0.602, 0.7183, 0.37], ["Sc", 0.8063, 0.5548, 0.9934], ["Sc", 0.174, 0.6939, 0.3123], ["O", 0.1938, 0.2128, 0.8067], ["O", 0.4839, 0.2681, 0.0124], ["Sc", 0.6681, 0.2563, 0.0048], ["O", 0.2545, 0.1008, 0.3728], ["O", 0.7736, 0.0933, 0.3859], ["O", 0.5045, 0.6255, 0.5575], ["O", 0.4065, 0.8658, 0.5668], ["O", 0.621, 0.4666, 0.7479], ["Sc", 0.8146, 0.1731, 0.7157], ["O", 0.3969, 0.65, 0.8063], ["O", 0.0784, 0.3427, 0.0604], ["O", 0.6683, 0.2055, 0.8294], ["O", 0.9887, 0.9475, 0.4103], ["Sc", 0.5979, 0.0049, 0.8862], ["O", 0.7598, 0.909, 0.8995], ["Sc", 0.0728, 0.1362, 0.7003], ["O", 0.2786, 0.515, 0.6015], ["Pr", 0.348, 0.8716, 0.7939], ["O", 0.8917, 0.4867, 0.1554], ["Sc", 0.8366, 0.9839, 0.5091], ["O", 0.2583, 0.9167, 0.1997], ["Sc", 0.3914, 0.2098, 0.4197], ["Sc", 0.0912, 0.0979, 0.4457], ["O", 0.0204, 0.2419, 0.3335], ["O", 0.0141, 0.6988, 0.4321], ["O", 0.5734, 0.8475, 0.7447], ["O", 0.6681, 0.4352, 0.0594], ["O", 0.4886, 0.0604, 0.457], ["Sc", 0.1733, 0.0121, 0.0818], ["O", 0.2217, 0.8161, 0.4353], ["Sc", 0.4241, 0.4772, 0.4752], ["Sc", 0.5696, 0.3096, 0.6968], ["Sc", 0.8573, 0.0606, 0.9832], ["O", 0.4812, 0.206, 0.2629], ["O", 0.7708, 0.6153, 0.3188], ["Sc", 0.5786, 0.6491, 0.7256], ["O", 0.171, 0.4435, 0.8183], ["O", 0.5235, 0.6695, 0.1471], ["O", 0.5029, 0.8837, 0.9922], ["O", 0.928, 0.8613, 0.6606], ["Sc", 0.2235, 0.6044, 0.7707], ["Sc", 0.0716, 0.8349, 0.5476], ["Sc", 0.3404, 0.9436, 0.3896], ["O", 0.6454, 0.6389, 0.9198], ["O", 0.2817, 0.6766, 0.1579], ["Sc", 0.2662, 0.3476, 0.6844], ["O", 0.9313, 0.1357, 0.5625], ["O", 0.7207, 0.0235, 0.6631], ["Sc", 0.9383, 0.3119, 0.1678], ["O", 0.3119, 0.3646, 0.3496], ["O", 0.4423, 0.3172, 0.5621], ["O", 0.9391, 0.4305, 0.4712], ["O", 0.1405, 0.0058, 0.5993], ["O", 0.4118, 0.3348, 0.7968], ["Sc", 0.3989, 0.8171, 0.1349], ["Sc", 0.8459, 0.259, 0.4392], ["Sc", 0.0381, 0.3416, 0.8836], ["O", 0.9188, 0.4898, 0.8757], ["O", 0.7354, 0.2968, 0.5962], ["O", 0.0413, 0.7033, 0.1901], ["O", 0.1636, 0.258, 0.557], ["Pr", 0.6168, 0.0467, 0.2635], ["Sc", 0.3279, 0.7061, 0.5458], ["Sc", 0.7608, 0.8432, 0.7226], ["Sc", 0.561, 0.9583, 0.5844], ["O", 0.9504, 0.2946, 0.7353], ["O", 0.4441, 0.0613, 0.8041], ["O", 0.4749, 0.8761, 0.2894], ["O", 0.1933, 0.7532, 0.6705], ["O", 0.7779, 0.3128, 0.2804], ["O", 0.3409, 0.4489, 0.0935], ["O", 0.1946, 0.933, 0.9247], ["O", 0.9431, 0.073, 0.826], ["O", 0.6739, 0.08, 0.0441], ["Sc", 0.6665, 0.782, 0.0322], ["Pr", 0.8422, 0.4781, 0.6699], ["Pr", 0.0105, 0.8325, 0.8874], ["Sc", 0.3629, 0.2776, 0.1543], ["O", 0.9857, 0.9743, 0.0756], ["O", 0.6883, 0.8685, 0.4922], ["O", 0.8486, 0.7245, 0.0289], ["O", 0.3414, 0.6216, 0.3833], ["O", 0.2742, 0.1567, 0.058], ["O", 0.1359, 0.6806, 0.9074], ["Sc", 0.9436, 0.5633, 0.3426], ["Pr", 0.488, 0.4915, 0.9433], ["O", 0.5441, 0.4923, 0.3305], ["Pr", 0.1241, 0.5484, 0.072], ["Sc", 0.3552, 0.1902, 0.895], ["Sc", 0.1303, 0.3696, 0.4102], ["Sc", 0.7014, 0.4635, 0.2383], ["O", 0.1155, 0.5095, 0.2989], ["O", 0.8565, 0.2362, 0.0246], ["O", 0.7056, 0.8554, 0.198], ["O", 0.7521, 0.6693, 0.6819]]}, "structure_after_r2scan": {"lattice_angstrom": [[10.851, -0.324, 0.136], [-0.324, 11.41, -0.035], [0.136, -0.035, 10.875]], "sites_fractional": [["Pr", 0.8995, 0.8182, 0.2457], ["Sc", 0.3958, 0.5449, 0.2173], ["Pr", 0.5954, 0.7317, 0.3632], ["Sc", 0.8022, 0.5563, 0.9834], ["Sc", 0.1691, 0.7034, 0.2827], ["O", 0.1928, 0.1886, 0.7836], ["O", 0.4729, 0.2617, 0.0021], ["Sc", 0.6557, 0.2467, 0.0124], ["O", 0.2533, 0.0932, 0.3502], ["O", 0.7765, 0.1325, 0.3893], ["O", 0.506, 0.6356, 0.5469], ["O", 0.3984, 0.8605, 0.5839], ["O", 0.6271, 0.4719, 0.7322], ["Sc", 0.8289, 0.1914, 0.7352], ["O", 0.394, 0.6269, 0.7799], ["O", 0.0755, 0.3247, 0.0573], ["O", 0.663, 0.2081, 0.8319], ["O", 0.9749, 0.9522, 0.4201], ["Sc", 0.5953, 0.9935, 0.8851], ["O", 0.762, 0.9059, 0.9121], ["Sc", 0.0843, 0.0337, 0.7437], ["O", 0.2624, 0.4933, 0.5787], ["Pr", 0.3429, 0.8351, 0.8096], ["O", 0.8969, 0.4856, 0.1279], ["Sc", 0.8264, 0.0159, 0.504], ["O", 0.2356, 0.8875, 0.1662], ["Sc", 0.3833, 0.2175, 0.4155], ["Sc", 0.0988, 0.115, 0.4518], ["O", 0.0299, 0.2605, 0.3467], ["O", 0.0027, 0.7078, 0.4066], ["O", 0.581, 0.8395, 0.7462], ["O", 0.6603, 0.4298, 0.0523], ["O", 0.4753, 0.0753, 0.4811], ["Sc", 0.1614, 0.0008, 0.0702], ["O", 0.219, 0.8087, 0.426], ["Sc", 0.4341, 0.4837, 0.4712], ["Sc", 0.5829, 0.3102, 0.6839], ["Sc", 0.8449, 0.0488, 0.0128], ["O", 0.4831, 0.2078, 0.2542], ["O", 0.777, 0.6322, 0.3083], ["Sc", 0.5858, 0.654, 0.7178], ["O", 0.1749, 0.4221, 0.8213], ["O", 0.529, 0.6798, 0.1552], ["O", 0.4853, 0.8671, 0.9838], ["O", 0.9636, 0.8847, 0.704], ["Sc", 0.21, 0.5836, 0.7574], ["Sc", 0.0663, 0.8318, 0.539], ["Sc", 0.3289, 0.9548, 0.4294], ["O", 0.6389, 0.6351, 0.9105], ["O", 0.2874, 0.661, 0.1438], ["Sc", 0.2714, 0.3328, 0.6768], ["O", 0.947, 0.1479, 0.5834], ["O", 0.7288, 0.025, 0.6788], ["Sc", 0.9398, 0.3179, 0.1815], ["O", 0.3231, 0.3764, 0.3304], ["O", 0.4585, 0.3286, 0.5491], ["O", 0.9731, 0.4495, 0.5035], ["O", 0.1659, 0.9948, 0.5786], ["O", 0.417, 0.3159, 0.7846], ["Sc", 0.3947, 0.8134, 0.1417], ["Sc", 0.8681, 0.28, 0.4582], ["Sc", 0.058, 0.282, 0.8836], ["O", 0.9395, 0.5882, 0.8619], ["O", 0.756, 0.3044, 0.6076], ["O", 0.0465, 0.7113, 0.1432], ["O", 0.2067, 0.2554, 0.523], ["Pr", 0.6103, 0.0464, 0.2796], ["Sc", 0.3202, 0.7018, 0.5362], ["Sc", 0.7765, 0.8547, 0.7316], ["Sc", 0.5518, 0.9666, 0.604], ["O", 0.9106, 0.3403, 0.8052], ["O", 0.446, 0.0384, 0.7915], ["O", 0.4547, 0.8857, 0.3033], ["O", 0.1741, 0.7248, 0.6534], ["O", 0.8127, 0.3841, 0.3244], ["O", 0.3353, 0.4386, 0.081], ["O", 0.1671, 0.9463, 0.8854], ["O", 0.9488, 0.1122, 0.861], ["O", 0.6448, 0.0696, 0.0448], ["Sc", 0.6548, 0.7743, 0.0372], ["Pr", 0.8519, 0.4987, 0.6821], ["Pr", 0.0048, 0.781, 0.9299], ["Sc", 0.3538, 0.27, 0.147], ["O", 0.9762, 0.961, 0.0877], ["O", 0.6734, 0.9051, 0.4726], ["O", 0.8234, 0.7148, 0.0518], ["O", 0.3396, 0.6213, 0.3738], ["O", 0.2622, 0.1469, 0.0435], ["O", 0.1852, 0.6849, 0.9048], ["Sc", 0.9364, 0.5487, 0.3505], ["Pr", 0.4843, 0.4737, 0.9238], ["O", 0.5482, 0.5049, 0.3226], ["Pr", 0.1267, 0.5317, 0.0539], ["Sc", 0.3577, 0.1687, 0.8796], ["Sc", 0.1516, 0.3978, 0.4208], ["Sc", 0.704, 0.4804, 0.2316], ["O", 0.1077, 0.5153, 0.2848], ["O", 0.8279, 0.2112, 0.0888], ["O", 0.7019, 0.8727, 0.1981], ["O", 0.765, 0.6903, 0.6661]]}, "run_times": ["r²SCAN and HSE06 on the channel's crystal in our DFT code (4 atoms): 11 s on 16 vCPUs (Intel Xeon).", "melt and quench of the insulator on the channel with PET-MAD, 10 runs (287 atoms): 831 to 2,066 s each on 16 vCPUs (AMD EPYC).", "r²SCAN relaxation of the stack in our DFT code, 10 runs (377 atoms): 395 to 1,135 s each on 16 vCPUs (AMD EPYC, Intel Xeon).", "melt, quench and vibrations of the glass with PET-MAD, on its energy's gradient, 6 runs (100 atoms): 3,071 to 3,277 s each on 4 vCPUs (AMD EPYC).", "r²SCAN relaxation of the glass in our DFT code, 6 runs (100 atoms): 105 to 615 s each on 16 vCPUs (AMD EPYC, Intel Xeon).", "levels of the glass in our DFT code, once with HSE06 and twice with dielectric-dependent PBE0, 6 runs (100 atoms): 379 to 665 s each on 16 vCPUs (Intel Xeon)."]}